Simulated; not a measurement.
{"formula": "LaSc2Zn6", "space_group": "P6/mmm", "property": "optical response and colour of a metal", "method": {"name": "r²SCAN", "program": "dft", "known_error": "In our tests on 21 metals, its reflectance near 633 nm missed the measured one by 4 percentage points in the median, but by 19 to 28 in copper, TiN and AuAl₂, and in an earlier test by 38 in VN."}, "notes": ["The spectrum is that of independent particles, without local fields or spin–orbit coupling. The free electrons' damping isn't calculated, but taken as 0.1 eV. The transitions between bands are smeared by 0.1 eV, and their lifetimes, which would smooth peaks and dips, are left out.", "A reflectance is a flat surface's at normal incidence, and the colour is that of its mirror reflection in daylight. They and ε are means over polarisations. The film is free-standing and has that mean ε, and the sunlight is AM1.5G. The sphere is far smaller than the wavelength, and a value for a range is a mean over photon energy.", "These are the figures of the magnetic order that is given, and can change much with that order. The plasma energy and colour can be far off if the moments are false. r²SCAN misplaces the f levels of La, so the transitions from or to them are unreliable.", "The lowest plasmon is taken as the first energy at which ε₁ rises through zero with an ε₂ under 2, or under 5 if that zero is sharp. The strongest peak of energy loss can lie far higher. Over 8 eV ε₁ often grazes zero, so the plasmon can be many eV wide, and another zero could have counted. Its energy hasn't been tested against measurement."], "caution": "The crystal's structure or ground state is in some doubt; see the notes after the results.", "structure": {"cell": {"a": 7.698, "c": 3.311}, "sites": [["La", "1a", 0, 0, 0], ["Sc", "2c", "1/3", "2/3", 0], ["Zn", "6k", 0.3431, 0, 0.5]], "relaxed_in": "r²SCAN", "starting_structure": "a calculated one from the Alexandria database"}, "values": {"unscreened_plasma_energy_of_free_electrons_eV": 4.07, "least_unscreened_plasma_energy_over_polarisations_eV": 3.29, "polarisation_of_plasmon_and_onset": "along c", "lowest_plasmon_eV": 12.99, "interband_onset_eV": null, "reflectance_percent": {"450 nm": 53, "550 nm": 51, "633 nm": 59, "650 nm": 60}, "permittivity_at_633_nm": {"ε1": -7.1, "ε2": 15}, "interband_ε2": {"0.5 eV": 86, "0.75 eV": 46, "1 eV": 34, "1.25 eV": 27, "1.5 eV": 21, "2 eV": 14, "3 eV": 11, "5 eV": 9.2}, "plasmonic_quality_−ε1/ε2_at_633_nm": 0.48, "colour_CIELAB": {"L*": 78, "a*": 4, "b*": 1, "C*": 4}, "sunlight_absorbed_by_an_opaque_piece_percent": 38, "daylight_through_a_10_nm_film_percent": 33, "width_of_hyperbolic_range_eV": 0.0, "absorption_of_a_small_sphere_in_water_um2_per_um3": {"400 to 700 nm": 20, "700 to 1350 nm": 5.4}, "mean_interband_ε2_from_800_to_2500_nm": 38}, "ground_state": {"method": "r²SCAN", "program": "dft", "energy_above_hull_meV_per_atom": 77, "magnetic_order": "ferromagnetic"}, "notes_on_the_results": {"notes": ["The free electrons' plasma energy is 4.07 eV (3.3 across c and 5.3 along c). The plasmon is given for light polarised along c, where the crystal conducts best. With the transitions between bands, the lowest plasmon lies at 12.99 eV, where that polarisation's ε₁ rises through zero and ε₂, with the free electrons' part, is 0.45.", "For light polarised along c, the ε₂ of the transitions between bands is already over 1 at 0.3 eV, the lowest energy that is looked at, so no onset is given. A clear window, in which it stays under 1 just above the plasmon, is looked for only where the plasmon lies under 5 eV.", "At 633 nm, by axis, ε is −4.4 + 12i across c and −13 + 21i along c. Depending on the polarisation, it reflects 54% across c and 68% along c, a contrast of 14 points.", "The absorption of a small sphere of it in water has no strong, clear peak between 0.5 and 5 eV, but rises to 59 μm² per μm³ by 5 eV. The sphere's plasmon needs ε₁ near −3.5 and a small ε₂.", "From 2.20 eV to 2.66 eV, ε₁ is negative for one polarisation and positive for another. But to count as hyperbolic it has to be larger in size than ε₂ in both, and no such range is 0.05 eV wide. Within that stretch it comes nearest at 2.44 eV, where ε is 1.9 + 13i across c and −7.9 + 11i along c.", "The remaining notes are on the crystal's structure and ground state.", "DFT often gives a metal weak moments that the real one lacks, so this one's may not be real."]}, "run_times": {"this_property": ["r²SCAN single point with independent-particle optics (9 atoms, 735 k-points, 128 bands, k·p interpolation between the k-points, spin-polarised): 2.0 min on 4 vCPUs (AMD EPYC)."]}}